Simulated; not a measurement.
{"formula": "Ba3Np2O7", "space_group": "I4/mmm", "property": "relaxed structure and formation energy", "method": {"name": "r²SCAN", "program": "dft", "known_error": "On compounds of Pa to Cm in our tests, with or without rVV10, it missed over 50 measured formation enthalpies by 0.07 to 0.08 eV per atom and 147 volumes by 2.2% on average."}, "notes": ["A learned potential took the relaxation's first steps, and DFT finished it. No distortion of lower symmetry was looked for, except any that an order of spins or orbitals brings, so the crystal may be unstable against one.", "The values with spin–orbit coupling rest on a further run, with no atom moved and the spins started along c. All the others leave it out. With Pa to Cm we haven't tested the coupling's effect on the formation energy against measurement, and it can differ much between functionals and between programs.", "The hull is built from a list of measured and predicted phases of these elements, in the same method. Most of those were relaxed by a learned potential and then loosely by DFT, which in a few left the potential's cell as it was.", "In our tests the cohesive energies of Th to Cm missed by up to 1 eV per atom.", "A label such as Ba1 counts that element's sites, in the structure's order.", "The formation energy is relative to bcc Ba, α-Np and O₂ molecules.", "Our list of phases has no other structure of this formula, so none was compared.", "A partly filled 5f shell has several states in r²SCAN, and a calculation can end in one that is up to 0.1 eV per atom above the lowest, with another gap and another ranking of the magnetic orders.", "The moments on neptunium are the spins alone, without the orbital moment, which opposes the spin and is usually as large or larger. The real moments on neptunium, and their order, may be quite different, or they may vanish.", "Neptunium has no stable isotope, so this crystal is radioactive.", "Its gap is called direct or indirect in the zone of the magnetic cell, which is twice as large as the crystal's primitive cell and folds its bands. r²SCAN puts the filled 5f levels of neptunium too high and the empty ones too low, so the real gap may be much wider than r²SCAN's, as it was by 1.5 to 2 eV in our tests of three dioxides.", "With spin–orbit coupling a gap in r²SCAN is usually too narrow, so it needn't be nearer the real one than the gap without.", "r²SCAN can choose the wrong magnetic order, or give one to a crystal that really has none."], "caution": "Some of these results are doubtful; see the notes after them.", "values": {"formation_energy_eV_per_atom": -3.297, "energy_above_hull_meV_per_atom": 24, "cohesive_energy_eV_per_atom": 6.19, "band_gap_eV": 1.23, "gap_is_direct": false, "least_direct_gap_eV": 1.43, "density_g_per_cm3": 7.55, "volume_Å3_per_atom": 18.3, "magnetic_order": "antiferromagnetic", "kind_of_order_is_decided_in_this_method": false, "net_moment_μB_per_formula_unit": 0.0, "formation_energy_with_spin_orbit_eV_per_atom": -3.3, "band_gap_with_spin_orbit_eV": 1.05, "dimensions_of_bonding": 3, "is_polar": false, "nearest_neighbours_Å": {"Np–O": 2.22, "Ba–O": 2.52}, "neighbours": {"Ba1": "12 O (8 at 3.11 and 4 at 3.14 Å) [BaO₁₂ cuboctahedron]", "Ba2": "9 O (1 at 2.52, 4 at 2.98 and 4 at 3.15 Å)", "Np": "6 O at 2.22 Å [NpO₆ octahedron]", "O1": "2 Np at 2.22 Å (180° apart) and 4 Ba at 3.14 Å", "O2": "1 Np at 2.22 Å and 5 Ba (1 at 2.52 and 4 at 3.15 Å)", "O3": "2 Np at 2.22 Å (178° apart) and 4 Ba (2 at 2.98 and 2 at 3.11 Å)"}, "shortest_distances_of_other_pairs_Å": {"Ba–Np": 3.69}, "lowest_mixture_of_other_formulas": [{"formula": "BaNpO3", "space_group": "Pnma", "share_of_atoms": 0.833, "formation_energy_eV_per_atom": -3.433, "structure_is_by_analogy": true}, {"formula": "BaO", "space_group": "Fm-3m", "share_of_atoms": 0.167, "formation_energy_eV_per_atom": -2.759, "structure_is_from": "the Materials Project"}], "energy_above_that_mixture_meV_per_atom": 24}, "structure": {"cell": {"a": 4.441, "c": 22.263}, "sites": [["Ba", "2a", 0, 0, 0], ["Ba", "4e", 0, 0, 0.1871], ["Np", "4e", 0, 0, 0.4001], ["O", "2b", 0, 0, 0.5], ["O", "4e", 0, 0, 0.3002], ["O", "8g", 0, 0.5, 0.098]], "relaxed_in": "r²SCAN", "before_relaxation": {"source": "a calculated one from the Alexandria database", "space_group": "I4/mmm", "cell": {"a": 4.438, "c": 22.393}, "sites": [["Ba", "2a", 0, 0, 0], ["Ba", "4e", 0, 0, 0.1863], ["Np", "4e", 0, 0, 0.4009], ["O", "2b", 0, 0, 0.5], ["O", "4e", 0, 0, 0.3023], ["O", "8g", 0, 0.5, 0.0976]]}}, "notes_on_the_results": {"notes": ["Through its 12 O, Ba1 shares faces with 6 Ba and 8 Np, and corners with 12 Ba. Through its 9 O, Ba2 shares faces with 5 Ba and 4 Np, edges with 4 Ba, and corners with 8 Ba and 1 Np. Through its 6 O, Np shares faces with 8 Ba, and corners with 1 Ba and 5 Np (Np–O–Np 178 to 180°).", "The relaxed crystal is itself among the listed phases, one from Alexandria.", "The magnetic order is undecided, since the states that were compared may fill their orbitals differently."]}, "run_times": {"relaxation_and_ground_state": ["The learned potential PET-OMat, first guess at the structure, which DFT may not use (12 atoms): 12 s on 4 vCPUs (AMD EPYC).", "r²SCAN single point, 12 runs: from 16 s (12 atoms, 128 k-points, light settings) to 2.8 min (24 atoms, 120 k-points, spin-polarised) on 4 vCPUs, summing to 12 min.", "r²SCAN single point, 8 runs (spin-polarised): from 12 s (24 atoms, 64 k-points, light settings) to 11 min (24 atoms, 120 k-points) on 16 vCPUs, summing to 14 min.", "r²SCAN single point, 3 runs (24 atoms, spin-polarised): from 13 s to 27 s (both of those: 100 k-points, light settings) on one H100 GPU, summing to 53 s.", "r²SCAN relaxation, 4 runs (spin-polarised): from 2.5 min (12 atoms, 243 k-points, 8 steps) to 5.8 min (12 atoms, 200 k-points, 5 steps) on 4 vCPUs, summing to 15 min.", "r²SCAN relaxation (24 atoms, 120 k-points, spin-polarised, 10 steps): 5.7 min on 16 vCPUs (AMD EPYC 9R45).", "r²SCAN single point with band energies, 3 runs (24 atoms, spin-polarised): from 53 s (15 k-points, bands at 10 k-points) to 4.2 min (120 k-points, bands at 63 k-points) on 4 vCPUs (AMD EPYC), summing to 7.7 min.", "r²SCAN single point with band energies (24 atoms, 120 k-points, bands at 38 k-points, spin-polarised): 64 s on 16 vCPUs (AMD EPYC).", "r²SCAN+SOC single point with band energies (24 atoms, 15 k-points, bands at 10 k-points): 9.4 min on 4 vCPUs (Intel Xeon 6975P-C).", "r²SCAN+SOC single point with band energies (24 atoms, 15 k-points, with a search for the band edges over many further k-points): 18 min on 16 vCPUs (AMD EPYC).", "Together these used 13 vCPU-hours and 53 s of an H100."]}}